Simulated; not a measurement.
{"formula": "C15H16AlN3O", "space_group": "P-1", "property": "refractive index and optical absorption", "method": {"name": "r²SCAN+rVV10 by independent particles, moved to HSE06's gap, without excitons, local fields, phonons or spin–orbit coupling", "program": "dft", "known_error": "In our tests on three crystals of molecules or rare-gas atoms the refractive index was 6 to 9% too high, partly because their relaxed cells are denser than the measured ones."}, "notes": ["Local fields, which are strong in a molecule or a molecular ion, would lower the index most along its bonds, and can halve the birefringence, though they hardly changed a carbonate's.", "The onsets rest on HSE06's gap, which is too narrow in such crystals, and leave out excitons, which lower a real edge and so take back much of that error, or reverse it. In our two tests, that gap lay 0.3 and 0.4 eV above the measured edge of absorption.", "Coordinates of k are in the reciprocal axes of the conventional cell.", "The remaining notes are on the crystal's structure and ground state.", "In a crystal of molecules, the gap in r²SCAN+rVV10 was typically 35 to 45% narrower than by G₀W₀ in our tests."], "values": {"refractive_index_at_long_wavelengths": 1.86, "electronic_permittivity": 3.47, "refractive_index_at_589_nm": 1.97, "refractive_index_at_589_nm_by_polarisation": {"at 20° from a": 1.57, "perpendicular to the ac plane": 1.98, "at 12° from c": 2.29}, "birefringence_at_long_wavelengths": 0.552, "birefringence_at_589_nm": 0.716, "abbe_number": 8.8, "onset_of_direct_absorption_at_1_per_μm_eV": 3.09, "onset_above_band_gap_eV": 0.07, "onset_of_direct_absorption_at_10_per_μm_eV": 3.21, "direct_absorption_at_589_nm_per_μm": 0, "efficiency_of_an_ideal_solar_cell_0.5_μm_thick_by_direct_absorption_percent": 3.5}, "structure": {"cell": {"a": 7.181, "b": 9.351, "c": 11.298, "alpha": 109.48, "beta": 97.3, "gamma": 108.31}, "sites": [["N", "2i", 0.1626, 0.2886, 0.3935], ["N", "2i", 0.2131, 0.4311, 0.4948], ["N", "2i", 0.3002, 0.5644, 0.4743], ["H", "2i", -0.0024, 0.226, 0.7923], ["H", "2i", 0.1113, 0.5016, 0.9596], ["H", "2i", 0.178, 0.9917, 0.8275], ["H", "2i", 0.1728, 0.8275, 0.9727], ["H", "2i", 0.1499, 0.1074, 0.1288], ["H", "2i", 0.292, 0.9519, 0.6983], ["H", "2i", 0.3095, 0.7032, 0.6886], ["H", "2i", 0.2937, 0.149, 0.7765], ["H", "2i", 0.3341, 0.9302, 0.3938], ["H", "2i", 0.2864, 0.2604, -0.0027], ["H", "2i", 0.3194, -0.0124, 0.261], ["H", "2i", 0.387, 0.885, 0.9119], ["H", "2i", 0.3937, 0.801, 0.0307], ["H", "2i", 0.4444, 0.1379, 0.4175], ["H", "2i", 0.4403, 0.5617, 0.0891], ["H", "2i", 0.4571, 0.7265, 0.317], ["Al", "2i", 0.0566, 0.0529, 0.3897], ["C", "2i", 0.0667, 0.3301, 0.7688], ["C", "2i", 0.0945, 0.3014, 0.6437], ["C", "2i", 0.1291, 0.4866, 0.863], ["C", "2i", 0.179, 0.4419, 0.6174], ["C", "2i", 0.1998, 0.0184, 0.7418], ["C", "2i", 0.2202, 0.6252, 0.8381], ["C", "2i", 0.2136, 0.2403, 0.1693], ["C", "2i", 0.2231, 0.3332, 0.2979], ["C", "2i", 0.2402, 0.6001, 0.7134], ["C", "2i", 0.298, 0.7938, 0.9437], ["C", "2i", 0.2908, 0.3271, 0.0973], ["C", "2i", 0.3092, 0.507, 0.3498], ["C", "2i", 0.3117, 0.024, 0.3627], ["C", "2i", 0.3788, 0.5008, 0.1501], ["C", "2i", 0.39, 0.5936, 0.276], ["O", "2i", 0.0464, 0.1468, 0.5593]], "relaxed_in": "r²SCAN+rVV10", "starting_structure": "a measured one from the Crystallography Open Database"}, "ground_state": {"method": "r²SCAN+rVV10", "program": "dft", "energy_above_hull_meV_per_atom": 255, "magnetic_order": "none"}, "notes_on_the_results": {"notes": ["Every transition is moved up by 0.77 eV, which makes the least direct gap 3.06 eV, as in HSE06. The band gap in HSE06 is 3.02 eV, and without phonons nothing is absorbed between the two.", "The transition across r²SCAN+rVV10's least direct gap, at a point near k = (−0.02, 0.21, 0.12), is weak: its Kane energy 2|p|²/m is 0.02 eV, as a mean over polarisations. The first transition at that point whose mean Kane energy is 1 eV or more lies 0.80 eV higher.", "Some polarisation reaches 1 per μm at 3.06 eV, and at 3.19 eV all of them do, a spread of 0.13 eV. The first polarisation lies perpendicular to the ab plane and the last at 22° from a, 77° apart.", "Up to 10 eV, the mean ε₂, smoothed by 0.1 eV, has 6 peaks, of which the lowest in energy and the most prominent are 3.4 at 3.3 eV, 4.2 at 4.0 eV, 3.0 at 5.6 eV and 3.0 at 6.0 eV.", "Sunlight (AM1.5G) offers 1.7 mA/cm² above the band gap of 3.02 eV, of which a film 500 nm thick on a mirror, with no reflection at its front, absorbs 1.4. With only the radiative loss of a perfect absorber with that gap, a film's efficiency would be 3.5%.", "The remaining notes are on the crystal's structure and ground state.", "Its volume ends 7% smaller than in the measured structure from which it began. The calculation leaves out thermal and zero-point expansion."]}, "run_times": {"this_property": ["HSE06 single point with band energies (72 atoms, 18 k-points, bands at 7 k-points): 37 s on 32 vCPUs (Intel Xeon).", "r²SCAN+rVV10 single point with independent-particle optics (72 atoms, 36 k-points, 265 bands, k·p interpolation between the k-points): 86 s on 16 vCPUs (Intel Xeon).", "r²SCAN+rVV10 single point with independent-particle optics (72 atoms, 36 k-points, 1 k-point for the optics, 92 empty bands): 52 s on 16 vCPUs (Intel Xeon).", "Together these used 57 vCPU-minutes."]}}